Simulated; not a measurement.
{"material": "rutile TiO₂ with 1 Zr for Ti in 8 formula units, as a (110) film clamped to the lattice of IrO₂", "wanted": "its permittivity, soft modes and gap, as a capacitor's dielectric", "series": ["rutile TiO₂ with 1 Zr for Ti in 8 formula units, as a (110) film clamped to the lattice of an electrode: the electrode changes", "rutile TiO₂ with 1 Zr for Ti in 8 formula units, as a (hkl) film clamped to the lattice of IrO₂: the film's plane changes", "rutile TiO₂ with 1 M for Ti in 8 formula units, as a (110) film clamped to the lattice of IrO₂: M changes"], "method": "Plane-wave PAW DFT in VASP 6.6.1 (a patched build, r10 and r13), at 0 K and without spin, in a neutral periodic cell, Ti₇ZrO₁₆. It has a cutoff of 600 eV, mostly the GW potentials, a correction for Pulay stress, and 16 k-points, moved a quarter of a step off Γ. The learned potential PET-MAD searched for distortions from 33 shaken starts, and PBEsol relaxed its lowest minimum. Each functional relaxed the atoms and the lattice itself, and went on downhill wherever a vibration at Γ was unstable, alone or with a strain, whose stiffness was taken from the learned potential. So only distortions with this cell's period were tried. The film is a bulk cell with no surfaces, which can stretch and shear out of its plane. Its strain is counted from the stress-free cell's lattice in the same functional, with the shear that its dopants' order gives it, and is positive in tension. The electrode gives only its lattice, which is relaxed in that functional without spin. The misfit is between the two crystals' lattices, each averaged to its ideal phase's symmetry. Force constants are by central differences: along all 69 directions in PBEsol, and along the soft and polar ones (22 in r²SCAN+rVV10 and 26 in the LDA) in the others, with PBEsol's between the rest. Optical permittivities and Born charges are by perturbation theory, which VASP doesn't have for meta-GGAs. So each permittivity that is labelled r²SCAN+rVV10 has that functional's structure and forces, but PBEsol's optical part and Born charges on that structure. For fields of 1 MV/cm, the atoms are relaxed at fixed strain under the field's forces on their zero-field Born charges, with the symmetry that the field leaves. Gaps are on a finer mesh through Γ. A hybrid's is for the r²SCAN+rVV10 structure, as PBEsol's gap there plus the hybrid's change from it on a coarse mesh. The dielectric-dependent hybrid is PBE0 with its share of exact exchange set to 1 over PBEsol's mean optical permittivity there. In PBEsol the force constants and the relaxations in a field have a real-space grid twice as fine as the structure's, since the force on Zr is sensitive to it.", "definitions": "Permittivities are relative and at fixed strain, for one domain with classical ions at 0 K, and have no part from moving walls, hopping defects or carriers. a, b and c are the conventional axes of the ideal rutile structure, as this cell deforms them. Where it shears them, values along a, b and c are along the three perpendicular directions that lie nearest to them. A mean is a third of the trace. A numerical range is for every force constant being 0.1 eV/Å² stiffer or softer, and a permittivity is given as over a value where a direction that carries a dipole is too flat to resolve. The permittivity between two fields is the change in electric displacement over the change in field, each applied to the relaxed cell. An axis's soft mode is the lowest transverse vibration that gives at least a tenth of the ions' permittivity along it, or else the one that gives most. Where several give about a tenth, a slight change in the forces can change which that is. Even with no strain, a film's plane can split equal vibrations, and so their share. A negative frequency is an imaginary one. A polar distortion is one that allows a polarisation which the ions on their ideal sites wouldn't, and may be only a dopant's off-centring. Shifts are from the nearest ideal sites, less the anions' mean shift. Their polarisation has no part from the electrons, and includes that of the atoms that move around a dopant or vacancy, which isn't ferroelectricity. Space groups hold within 0.012 Å, and coordinations are Hoppe's effective ones. A cell's framework is the bonds of the cations on Ti's sites, up to 1.3 times each one's mean length. The cell counts as its phase while it keeps most of the ideal framework's bonds, gains few others, and keeps roughly its shape, so it may be tilted, distorted, or rebuilt around a dopant.", "known_errors": ["Against measurements, where the first method is judged by marks that were set beforehand. In these checks alone, a cell with any polar distortion counts as having a 1/ε of 0, since none of the measured crystals is ferroelectric.", "1/ε of rutile, anatase, SnO₂ and GeO₂ at room temperature, in r²SCAN+rVV10, PBEsol and the LDA: 7 values are off by a mean 27%, 31% and 21%, or with signs −23%, −31% and −19% (mark 20%). That misses.", "1/ε of rutile, titanates and BaZrO₃ under 50 K, in r²SCAN+rVV10, PBEsol and the LDA: 6 values are off by a mean 32%, 49% and 31%, or with signs −27%, −49% and −2.7% (mark 20%). That misses.", "1/ε between undoped oxides or their axes, in r²SCAN+rVV10, PBEsol and the LDA: 20 changes are off by 23%, 24% and 26% of their mean size (mark 50%); the sign is right in 20, 20 and 20 of 20 (mark 80%). That passes. Scored again afterwards, with each polar cell's own permittivity: 20 changes are off by 24%, 26% and 26% of their mean size; the sign is right in 20, 19 and 20 of 20.", "1/ε with doping or alloying, in rutile, perovskites and MgO, where Al in rutile has only a sign, in r²SCAN+rVV10, PBEsol and the LDA: 7 changes are off by 132%, 122% and 136% of their mean size (mark 50%); the sign is right in 8, 5 and 7 of 10 (mark 80%). That misses. Scored again afterwards, with each polar cell's own permittivity: 7 changes are off by 62%, 72% and 63% of their mean size; the sign is right in 8, 6 and 7 of 10.", "Anatase's soft mode under strain, with no measurement on strained rutile, in r²SCAN+rVV10, PBEsol and the LDA: 3 changes are off by 113%, 121% and 62% of their mean size (mark 50%); the sign is right in 3, 3 and 3 of 3 (mark 100%). That misses.", "SrTiO₃'s permittivity between ±1 MV/cm at room temperature, from a fit that is probably extrapolated, and which of two directions in rutile a field lowers more, in r²SCAN+rVV10, PBEsol and the LDA: 1 value is off by 39%, 54% and 17%, or with signs 39%, 54% and 17% (mark 30%); the sign is right in 1, 1 and 1 of 1 (mark 100%). That misses.", "Undoped oxides' soft modes at room temperature, in r²SCAN+rVV10, PBEsol and the LDA: 11 values are off by a mean 17%, 27% and 15%, or with signs −14%, −27% and −9% (mark 15%). That misses.", "Lattice constants from rutile to RuO₂, IrO₂ and SnO₂, in r²SCAN+rVV10, PBEsol and the LDA: 6 changes are off by 10%, 17% and 16% of their mean size (mark 20%); the sign is right in 6, 6 and 6 of 6 (mark 100%). That passes.", "Undoped oxides' lattice constants at room temperature, in r²SCAN+rVV10, PBEsol and the LDA: 12 values are off by a mean 0.2%, 0.3% and 1.2%, or with signs −0.2%, −0.3% and −1.2% (mark 0.5%). That passes.", "Undoped oxides' optical permittivity, which for the first method is PBEsol's on its structure, in r²SCAN+rVV10, PBEsol and the LDA: 7 values are off by a mean 15%, 16% and 15%, or with signs 15%, 16% and 15% (mark 10%). That misses.", "Undoped oxides' gaps, mostly optical ones, in HSE06, the dielectric-dependent hybrid, r²SCAN+rVV10, PBEsol and the LDA: 18 values are off by a mean 8%, 6%, 29%, 42% and 40%, or with signs −2.6%, 3.0%, −29%, −42% and −40% (mark 10%); 11 changes are off by 38%, 20%, 38%, 48% and 43% of their mean size (mark 50%); the sign is right in 10, 11, 10, 9 and 10 of 11 (mark 80%). That passes.", "Undoped rutile TiO₂ is much too soft here. Its permittivity in r²SCAN+rVV10 is about 270 along a and 440 along c, against a measured 90 and 167 at room temperature, and 115 and 251 at 4 K (Samara and Peercy). So it probably turns polar too readily with strain or dopants. In PBEsol even the stress-free crystal distorts, by its vibration at (½, ½, ¼), which the real one doesn't.", "A ferroelectric cell's permittivity is that of one frozen domain. So a dopant or strain that makes it more polar can lower it here, and yet raise it at room temperature, by bringing the Curie point nearer. No such permittivity has a check against measurements.", "A finer k-mesh moved a soft mode's force constant by up to 0.1 eV/Å² in rutile, anatase and SrTiO₃, which is about 3% of a permittivity of 100, and 30% of one of 1,000. Equivalent axes can differ by as much. Four cases were repeated whole on finer meshes, which moved their gaps by under 1%.", "In the first 63 repeats in Quantum ESPRESSO, with other potentials, PBEsol's 1/ε differed by a median 3%. Soft crystals differed more: KTaO₃'s permittivity was about 330 here and 2,500 there, and BaO's 109 and 75.", "A doped cell is one arrangement, and not an average over them. So the arrangement, and the cell's shape, can decide the sign of a change, and of a trend with the share.", "The learned potential slightly favours polar forms. Of the first 135 cells that were searched again from another seed, two ended lower, by 1 and 4 meV per formula unit. "], "doubts": ["Some of these results are doubtful; see the notes after them."], "static_permittivity_normal_to_the_film": {"r²SCAN+rVV10": 223, "LDA": 171}, "static_permittivity_along_a_b_c": {"r²SCAN+rVV10": [213, 248, 362], "LDA": [184, 179, 338]}, "mean_static_permittivity": {"r²SCAN+rVV10": 274, "LDA": 234}, "principal_static_permittivities": {"r²SCAN+rVV10": [191, 216, 416], "LDA": [144, 186, 371]}, "optical_permittivity_along_a_b_c": {"LDA": [7.29, 7.3, 7.88]}, "normal to the film": {"static_permittivity's_numerical_range": {"r²SCAN+rVV10": [204, 258], "LDA": [159, 188]}, "permittivity_between_fields_of_±1_MV_per_cm": {"r²SCAN+rVV10": 260, "LDA": 168}, "polarisation_gained_in_each_field_uC_per_cm2": {"r²SCAN+rVV10": [27.25, 18.64], "LDA": [12.83, 16.81]}, "energy_stored_in_each_field_J_per_cm3": {"r²SCAN+rVV10": [10.36, 9.38], "LDA": [6.02, 8.52]}}, "its_share_of_the_ions'_permittivity": {"r²SCAN+rVV10": [0.2, 0.19, 0.53], "LDA": [0.24, 0.16, 0.51]}, "gap_eV": {"r²SCAN+rVV10": 2.45, "LDA": 2.04, "HSE06": 3.63, "dielectric-dependent hybrid": 3.3}, "dielectric-dependent_hybrid's_share_of_exact_exchange": 0.135, "space_group": {"r²SCAN+rVV10": "P1, with a polar distortion", "PBEsol": "Cm, with a polar distortion", "LDA": "P1, with a polar distortion"}, "a_b_c_A": {"r²SCAN+rVV10": [4.511, 4.51, 3.161], "LDA": [4.465, 4.467, 3.14]}, "angles_deg": {"r²SCAN+rVV10": [90.0, 90.0, 89.7], "LDA": [90.0, 90.0, 89.8]}, "volume_per_formula_unit_A3": {"r²SCAN+rVV10": 32.15, "LDA": 31.31}, "mean_polar_shift_of_Ti_along_a_b_c_A": {"r²SCAN+rVV10": [-0.008, 0.01, 0.119], "LDA": [0.021, -0.008, 0.101]}, "polarisation_of_the_ions'_shifts_by_formal_charges_uC_per_cm2": {"r²SCAN+rVV10": 23.0, "LDA": 20.4}, "as_a_film": {"normal_along_a_b_c": [0.71, 0.71, 0.0], "electrode's_a_c_A": {"r²SCAN+rVV10": [4.474, 3.161], "LDA": [4.44, 3.14]}, "strain_of_a_c_that_sets_the_plane_percent": {"r²SCAN+rVV10": [-3.28, 5.63], "LDA": [-3.26, 6.06]}, "mean_stress_in_the_plane_GPa": {"r²SCAN+rVV10": 3.8, "LDA": 4.8}, "energy_over_the_stress-free_cell_meV_per_formula_unit": {"r²SCAN+rVV10": 113.1, "LDA": 124.2}}, "what_explains_them_in_r²SCAN+rVV10": {"by_element": {"Ti": {"mean_bond_A": 1.953, "shortest_bond_A": 1.855, "coordination": 5.6, "largest_shift_A": 0.21}, "Zr": {"mean_bond_A": 2.068, "shortest_bond_A": 2.006, "coordination": 5.7, "largest_shift_A": 0.18}, "O": {"largest_shift_A": 0.18}}, "framework's_bonds": {"ideal": 48, "lost": 0, "new": 0}, "valence_edge": {"over_the_mean_potential_at_the_oxygen_cores_eV": 122.69, "elements'_shares": {"O": 1.0}}, "conduction_edge": {"over_the_mean_potential_at_the_oxygen_cores_eV": 125.14, "elements'_shares": {"Ti": 0.94, "O": 0.06}}}, "changes": {"from": "rutile TiO₂ with 1 Zr for Ti in 8 formula units, as a (110) film at 0% biaxial strain", "1000 over the static permittivity normal to the film": {"r²SCAN+rVV10": -1.4, "LDA": -1.6, "methods_agree_on_the_sign": "no"}, "1000 over the mean static permittivity": {"r²SCAN+rVV10": -1.7, "LDA": -1.3, "methods_agree_on_the_sign": "yes", "note": "In PBEsol this change is only an estimate, since a direction in this cell is too flat to resolve. With a force constant of 0.02 eV/Å² there, 1000 over that cell's permittivity is 2.8, but it could be from 0 to 5.8."}, "the permittivity between fields of ±1 MV/cm normal to the film": {"r²SCAN+rVV10": 120.0, "LDA": 43.0, "methods_agree_on_the_sign": "yes"}, "the gap, in eV": {"r²SCAN+rVV10": 0.11, "LDA": 0.1, "HSE06": 0.1, "dielectric-dependent hybrid": 0.07, "methods_agree_on_the_sign": "yes"}}, "r²SCAN+rVV10_structure": {"cell_A": [[4.522, 4.52, -0.005], [4.5, -4.5, -0.001], [-4.51, -0.01, -6.318]], "fractional_positions": {"Ti": "0.3757 0.8696 0.7523; 0.8677 0.3705 0.7360; 0.2484 0.2433 0.4852; 0.6345 0.1204 0.2427; 0.9989 0.9932 0.9809; 0.7353 0.7450 0.4868; 0.4781 0.4777 0.9757", "Zr": "0.0980 0.6233 0.2448", "O": "0.3726 0.1780 0.7511; 0.3743 0.5726 0.7543; 0.0611 0.7617 0.5264; 0.4582 0.7583 0.5196; 0.1314 0.3135 0.2543; 0.1330 0.9428 0.2564; 0.1941 0.4968 0.9936; 0.8800 0.0757 0.7574; 0.8814 0.6847 0.7598; 0.5584 0.2558 0.5059; 0.9474 0.2534 0.5012; 0.6335 0.4352 0.2554; 0.3129 0.0054 0.0092; 0.7026 0.0047 0.0088; 0.6366 0.8279 0.2619; 0.7857 0.4907 0.9803"}}, "notes_on_the_results": {"doubts": ["The dopants have one of several orientations to the film, the same at every strain. In the stress-free cell, PBEsol's permittivity is 223 normal to this plane, and 166 to 223 over the planes that are equivalent without dopants or distortions.", "In r²SCAN+rVV10 and PBEsol a field of 1 MV/cm seems to switch the cell to another polarisation or form, which may even lie slightly lower, so the permittivity between the fields includes that jump, and may not be reversible.", "In r²SCAN+rVV10, PBEsol and the LDA the cell is polar, so its permittivity may be a frozen ferroelectric's, and far from that at room temperature.", "In PBEsol a vibration is so flat that the space group, and the directions of any tilts or polarisation, aren't settled."]}, "run_times": ["a search with the learned potential PET-MAD, 3 runs (12 to 24 atoms): 35 to 91 s each on 16 vCPUs (AMD EPYC, Intel Xeon).", "PBEsol relaxation in VASP, 6 runs (12 to 24 atoms): 130 to 426 s each on 16 vCPUs (AMD EPYC, Intel Xeon).", "PBEsol forces on displaced atoms in VASP, 29 runs (24 atoms): 660 to 2,038 s each on 16 vCPUs (AMD EPYC, Intel Xeon).", "r²SCAN+rVV10 relaxation in VASP, 5 runs (12 to 24 atoms): 682 to 1,210 s each on 16 vCPUs (AMD EPYC, Intel Xeon).", "PBEsol permittivity and Born charges by perturbation theory in VASP, 3 runs (24 atoms): 1,028 to 1,138 s each on 16 vCPUs (AMD EPYC).", "r²SCAN+rVV10 forces on displaced atoms in VASP, 17 runs (24 atoms): 366 to 947 s each on 16 vCPUs (AMD EPYC, Intel Xeon).", "r²SCAN+rVV10 relaxation under constant forces in VASP, 7 runs (24 atoms): 1,050 to 1,491 s each on 16 vCPUs (AMD EPYC, Intel Xeon).", "r²SCAN+rVV10 levels on a fine mesh in VASP (24 atoms): 563 s on 16 vCPUs (AMD EPYC).", "PBEsol relaxation under constant forces in VASP, 2 runs (24 atoms): 613 to 983 s each on 16 vCPUs (Intel Xeon).", "PBEsol levels on a fine mesh in VASP, 3 runs (24 atoms): 282 to 371 s each on 16 vCPUs (AMD EPYC).", "LDA relaxation in VASP, 3 runs (12 to 24 atoms): 389 to 1,008 s each on 16 vCPUs (AMD EPYC).", "LDA forces on displaced atoms in VASP, 8 runs (24 atoms): 206 to 1,094 s each on 16 vCPUs (AMD EPYC).", "LDA permittivity and Born charges by perturbation theory in VASP (24 atoms): 1,290 s on 16 vCPUs (Intel Xeon).", "LDA relaxation under constant forces in VASP, 2 runs (24 atoms): 415 to 569 s each on 16 vCPUs (AMD EPYC, Intel Xeon).", "LDA levels on a fine mesh in VASP (24 atoms): 187 s on 16 vCPUs (Intel Xeon).", "HSE06 single point in VASP, 2 runs (24 atoms): 688 to 707 s each on 32 vCPUs (AMD EPYC).", "dielectric-dependent hybrid single point in VASP (24 atoms): 512 s on 32 vCPUs (AMD EPYC)."]}